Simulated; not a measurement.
{"formula": "MgTa2O6", "space_group": "P4_2/mnm", "property": "vacancy", "of": {"defect": "Ta vacancy", "charge": 0}, "method": {"name": "r²SCAN supercell, relaxed in a fixed cell", "program": "dft", "known_error": "In 25 pure metals the vacancy's energy was 0.3 eV from the measured one on average and up to 1.1 eV off, and five vacancies other than O's in compounds with a gap were 0.2 to 1.1 eV too low; no alloy or metallic compound was checked, and of magnetic compounds only two oxides, whose O vacancies were 0.3 and 0.9 eV too high."}, "notes": ["It is in a supercell of 90 atoms that repeats every 10.3 Å.", "In the compound the chemical potential of Ta is at most its element's, and wherever it is lower, the vacancy costs less by as much.", "Only the neutral defect was calculated, though in a crystal with a gap a charged one may cost less.", "The values leave out spin–orbit coupling.", "The remaining notes are on the crystal's structure and ground state.", "A real form can lie above another if it is made at high pressure or temperature. DFT can also misrank two forms, as r²SCAN puts rutile above anatase, and hcp Co above bcc.", "In a wide-gap oxide of Ti, V, Nb, Ta, Mo or W, the gap in r²SCAN is typically 0 to 15% below the measured edge of absorption, by our tests."], "caution": "Some of these results are doubtful; see the notes after them.", "structure": {"cell": {"a": 4.724, "c": 9.191}, "sites": [["Mg", "2a", 0, 0, 0], ["Ta", "4e", 0, 0, 0.3322], ["O", "4f", 0.3106, 0.3106, 0], ["O", "8j", 0.2977, 0.2977, 0.3244]], "relaxed_in": "r²SCAN", "starting_structure": "a measured one from the Crystallography Open Database"}, "values": {"formation_energy_with_its_atom_put_in_its_element_eV": 16.05, "the_same_with_no_atom_moved_eV": 20.12, "element_as": "bcc Ta (space group Im-3m)", "change_of_net_moment_muB": 1.0}, "ground_state": {"method": "r²SCAN", "program": "dft", "energy_above_hull_meV_per_atom": 6, "magnetic_order": "none"}, "notes_on_the_results": {"notes": ["Relaxing moves the nearest atoms: 6 O by between 1.13 Å inwards and 0.21 Å outwards. That counts only the distance from the site, and the whole move is up to 1.69 Å. The distances that shorten by 0.4 Å or more, to under 3.6 Å, are 2 O–O from 2.81 to 1.35 Å, 1 O–Ta from 3.73 to 3.13 Å, 1 O–Ta from 4.15 to 3.29 Å, 1 Mg–O from 3.58 to 3.17 Å, 1 Mg–O from 4.21 to 3.17 Å, 1 O–O from 2.98 to 2.30 Å and 3 more, which may include new bonds.", "The crystal's gap in r²SCAN is 3.40 eV, and the vacancy leaves 1.0 empty states in it, about 1.4 eV above the valence band.", "Many real oxides, nitrides and halides trap a hole on one or two anions beside a cation's vacancy, and a functional without exact exchange tends to spread it. So such a vacancy's empty levels may lie much deeper in the gap, and nothing here shows that it is a shallow acceptor.", "A learned potential (PET-OMat) gave DFT its first guess. It also pushed the atoms around this vacancy to look for other minima, and the lowest that it reached in that way led DFT to the form that counts. Such a search can miss a still lower one. Six further starting structures for DFT had a new bond or two between the vacancy's anions. Those gave no clearly lower form. Also relaxed: the same site from a starting structure with bonded anions, 0.13 eV higher (its largest move is O's 2.13 Å and its shortest new contact is O–O at 1.34 Å); the same site from a starting structure with bonded anions, 0.52 eV higher (its largest move is O's 1.92 Å and its shortest new contact is O–O at 1.29 Å); the same site from a starting structure with bonded anions, 0.98 eV higher (its largest move is O's 1.44 Å, its shortest new contact is O–O at 1.32 Å and its highest filled level lies about 0.4 eV above the valence band); the same site from a starting structure with bonded anions, 1.94 eV higher; the same site from the undistorted crystal, 2.64 eV higher.", "The remaining notes are on the crystal's structure and ground state.", "The crystal lies 6 meV per atom above another structure of this formula, one built by analogy with a form of CdTa₂O₆, in space group Pbcn."]}, "run_times": {"this_property": ["The learned potential PET-OMat, relaxations of a supercell with a vacancy (89 atoms, 1 defect position): 2.1 min on 16 vCPUs (Intel Xeon).", "r²SCAN relaxation in a fixed cell, 14 runs (89 atoms, 8 k-points): from 52 s (12 steps) to 9.0 min (spin-polarised, 27 steps) on 16 vCPUs (AMD EPYC), summing to 37 min.", "r²SCAN relaxation in a fixed cell, 3 runs (8 k-points): from 5 s (90 atoms, 7 steps) to 10 s (89 atoms, spin-polarised, 13 steps) on one H100 GPU, summing to 20 s.", "r²SCAN single point, 15 runs (89 atoms, spin-polarised): from 34 s (8 k-points) to 2.0 min (18 k-points) on 16 vCPUs (AMD EPYC), summing to 15 min.", "r²SCAN single point, 4 runs: from 11 s (18 atoms, 40 k-points) to 3.7 min (89 atoms, 8 k-points, spin-polarised) on 4 vCPUs (Intel Xeon), summing to 7.1 min.", "r²SCAN single point, 2 runs (89 atoms, spin-polarised): 6 s (18 k-points) and 6 s (8 k-points) on one H100 GPU.", "Together these used 15 vCPU-hours and 32 s of an H100.", "Its runs, timed or not, include those on the perfect crystal, but not any shared ones behind its element's energy."]}}